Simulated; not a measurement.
{"formula": "Cs2CoAuI6", "space_group": "Fmmm", "property": "magnetic ground state among collinear orders", "method": {"name": "r²SCAN+U+rVV10 (U = 2.3 eV on Co)", "program": "dft", "known_error": "On oxides and halides with a U in our tests, it told rightly whether a magnet has a net moment or is an antiferromagnet in 158 of 184, missed measured ordered moments by 0.3 μB on average, and gave an order to 10 of 11 that really have none. Its competing phases and elements may have used any of our builds. Put on one zero, their energies agreed within 0.13 meV per atom in nine of ten, but about one magnetic run in fifty ended in another state."}, "notes": ["The moments are spins alone, and a site's is that within a sphere whose radius is about 0.4 of its atom's shortest bond.", "A label such as I2 counts that element's sites, in the structure's order.", "The values with spin–orbit coupling rest on a further run, with no atom moved and the spins started along c. All the others leave it out.", "In our tests on five chlorides and bromides, the gap in r²SCAN with a U was up to 1.5 eV too narrow.", "With a U, an order of the d orbitals can distort a crystal far more than it really does."], "caution": "Some of these results are doubtful; see the notes after them.", "values": {"magnetic_order": "antiferromagnetic", "kind_of_order_is_decided_in_this_method": false, "net_moment_μB_per_formula_unit": 0.0, "site_moments_μB": {"Co": [2.39, -2.39], "Au": [0.17, -0.17], "I2": [0.03, -0.03], "I1": [0.05, -0.05]}, "with_spin_orbit": {"sizes_of_spin_moments_μB": {"Co": 2.37, "Au": 0.16}}, "without_it_on_the_same_k_points": {"sizes_of_spin_moments_μB": {"Co": 2.39, "Au": 0.16}}, "list_of_orders": [{"order": "the ground state's order (spins opposed in all of the Co–Co pairs at 8.16 Å and half at 8.23 Å)", "energy_meV_per_magnetic_atom": -6.3}, {"order": "parallel spins", "energy_meV_per_magnetic_atom": 0}, {"order": "spins opposed in none of the Co–Co pairs at 8.16 Å and all at 8.23 Å", "energy_meV_per_magnetic_atom": 4.5}, {"order": "no moments", "energy_meV_per_magnetic_atom": 1813}]}, "structure": {"cell": {"a": 11.3, "b": 11.66, "c": 11.88}, "sites": [["Cs", "8f", 0.25, 0.25, 0.25], ["Co", "4a", 0, 0, 0], ["Au", "4b", 0, 0, 0.5], ["I", "8g", 0.247, 0, 0], ["I", "8h", 0, 0.2715, 0], ["I", "8i", 0, 0, 0.2187]], "relaxed_in": "r²SCAN+U+rVV10 (U = 2.3 eV on Co)", "starting_structure": "a calculated one from the Alexandria database"}, "ground_state": {"method": "r²SCAN+U+rVV10", "program": "dft", "energy_above_hull_meV_per_atom": 74}, "notes_on_the_results": {"notes": ["By their coarse meshes of k-points, the list's energies can be several meV off.", "The crystal's relaxation began in space group I4/mmm with 10 atoms in the primitive cell, and didn't keep that symmetry.", "The magnetic order is undecided, since the orders that were compared may have ended in different structures or states. The values are for the one that ends lowest. Spins are parallel out to 8.12 Å, and opposed in all of the Co–Co pairs at 8.20 Å and in all at 8.32 Å. The spins form alternating (001) layers, 5.9 Å apart. In the usual tetragonal axes of the undistorted crystal, they are (110) layers. The pairs that I bridges at over 140° are Au–I–Co at 5.65 Å (180°) and 5.83 Å (180°), all opposed; and Au–I–Co at 5.94 Å (180°), all parallel. With its spins parallel, the net moment is 2.00 μB per formula unit, which counts the spin outside the spheres too.", "This is the lowest state found from six collinear starts. The list's distances and energies, per Co, are from rougher runs with fewer k-points, on the structure relaxed from parallel spins. With the two compared states relaxed and with the full k-points, this state lies 43 meV per Co below parallel spins.", "This order ends lower than in the list, after a relaxation that strains the crystal by up to 2.9% and shifts atoms by up to 0.21 Å.", "The spins lie far apart for so large a coupling. So the final difference probably comes from a distortion or a state that only one of the orders reached.", "The electrons with a U may settle in several states, and this is the lowest that a search found in this cell. The orbitals with a U have less symmetry than the starting structure, and the atoms were free to follow. A run that starts from free atoms' orbitals, with high parallel spins, ends instead in another insulating state. That lies 8 meV per atom above the lowest state that a search of the orbitals finds, with both on a starting guess that a learned potential had relaxed and DFT hadn't.", "The ground state's band edges weren't searched for again with spin–orbit coupling, so its gap with that may be too wide."]}}